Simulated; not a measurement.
{"property": "capture of carriers at a defect's level", "host": "α-Al₂O₃", "formula": "Al2O3", "space_group": "R-3c", "defect": "N on a site of O next to an interstitial H", "symbol": "N_O–H_i", "level": "(+3/+2)", "method": "Every value is calculated by DFT, and not measured, in our plane-wave PAW DFT code. Each is under its method's name: the screened hybrid HSE06; DD-r²SCAN, which is r²SCAN with a share of 1/ε∞ = 0.322 of unscreened exact exchange; the middle-range hybrid HISS; or plain r²SCAN, whose gap is too narrow. The cell has 190 sites, on r²SCAN's lattice, with one mean-value k-point and smooth cutoffs centred on 510 eV (HSE06 and HISS) and 540 eV (DD-r²SCAN and r²SCAN). Each charge's start came from a search of many sites, shapes and spins in r²SCAN and HSE06, on an earlier build. HSE06 relaxed those starts. To find two states that a downhill path joins, one charge's structure is then given the other charge and relaxed. Each method relaxed both states at those spins, and followed each along the line through the minima, with closed shells kept unpolarised. Lower electronic states were searched for at both minima's structures, and not at the other points. The points take a looser SCF tolerance than the default, which moved a test's energy by under 0.2 meV. Where the carrier leaves its orbital on the defect, the difference of the two curves is extended as a straight line. Levels have Kumagai and Oba's correction (Phys. Rev. B 89, 195205), and count from that method's own band edges. The ions beyond the cell are added, as a second vibration that a point charge displaces, to the relaxation energies, Huang–Rhys factors, light, barriers and cross-sections. Cross-sections follow Alkauskas, Yan and Van de Walle (Phys. Rev. B 90, 075202), on each method's anharmonic curves. All take HSE06's electron–phonon coupling with the bands within 26 meV of the edge, uncorrected for the cell's charge, and a point charge's Sommerfeld factor at HSE06's harmonic mean mass. That analysis is by our own code. There is no spin–orbit coupling, dispersion term, vibrational entropy or narrowing of the gap by vibrations.", "lab_check": {"result": "This kind missed most of the marks that were set before it was compared with measurements. Only its levels passed. The figures are HSE06's, mostly for Si, Ge and GaN, and no gate oxide or silicon nitride was checked.", "levels": "Passed in HSE06 and DD-r²SCAN, and missed in the other two. 55 of 57 were found, and missed by 0.13 eV on average (10% of the gap), and by up to 0.67. DD-r²SCAN's missed by 0.13, HISS's by 0.18 and r²SCAN's by 0.28. Differences within a host missed by 0.14 eV, which is 90% of their mean size, though those over 0.2 eV had the right sign in 93% of pairs. The only three in oxides (Ga₂O₃ and ZnO) were all about 0.4 eV too shallow (34 to 71% of their depth). HSE06's gaps of GaN and AlN are 8% too narrow, and the other hybrids' 5 to 16% too wide. Oxides' gaps may be further off.", "relaxation_energies": "Missed. 20 were too large by 0.17 eV on average (53% of the measured mean), as an offset and not a factor, and the other hybrids' were larger still. In GaN about 0.07 eV of that comes from how the measured ones are defined. Changes within a host were good to 28%, and those over 0.1 eV had the right sign in 96% of pairs. Ten phonon energies were 37% too low, largely as they leave out the ions beyond the cell.", "light": "Missed. All 16 energies were too low, by 0.45 eV on average (17%; DD-r²SCAN's missed by 12% and HISS's by 11%) and by up to 1.3 in ZnO, though changes over 0.2 eV within a host all had the right sign. Ten widths in GaN were within 11% on average, but their order was unreliable.", "cross_sections": "Missed badly. 30 of 44 got a value. The 16 that release under three times their relaxation energy were off by a median factor of 10, and by up to 10⁵. The other 14 were off by a median factor of about 6,000, and by up to 10¹⁰ or more, nearly all too low, as were all 7 at attractive centres.", "barriers": "Missed. The cross-sections' own had a value for only 11, which missed by 0.02 eV on average, or as much as their size. Of the 16 classical barriers on the curves, 8 were under 0.1 eV, and the rest were 0.12 to 2.3 eV. So a high barrier or a small cross-section here doesn't show that the real capture is slow."}, "known_error": "A random sample, of 69 levels of 25 defects, was repeated in HSE06 in a cell about twice as large, at one k-point. In gaps over 2 eV the levels moved by 0.3% of the gap on average, the relaxation energies by 1.5% of their mean and the barriers by 5% of theirs. In narrower gaps those were 1.3%, 7% and 27%, the last mostly in a few cases. Cross-sections typically moved under twofold, but at worst by over 10⁵ (in Ge). By the later, fuller set of those repeats, about one in nine distances between the minima, and one in seven Huang–Rhys factors, moved by 10% or more. Searching 26 crossings in all coordinates changed their barriers by about 20% of their mean, and lowered 5 by over 0.1 eV. In a small cell, VASP's HSE06 repeated 172 sums of the two relaxation energies to 0.3% of their mean in the wider gaps, and to 0.5% in the narrower. In one more it ended in another electronic state, and was 55% higher. A barrier that rests on an extended curve is rough. Searching 61 defects again, with three times the random moves, found a lower state at 7 of their 183 stable charges (4%).", "definitions": "Q is the mass-weighted distance along the straight line from the higher charge's minimum (x = 0) to the lower's (x = 1). A charge's relaxation energy is its energy at the other's structure above its own minimum. Its phonon energy is from the cell's curvature along Q about that minimum, and its Huang–Rhys factor counts the phonons in its relaxation. A barrier on the curves is the least classical energy at which the two states meet, with the carrier at its band's edge. Tunnelling or a crossing off the line can make a real activation energy far lower, and a repulsive centre's field adds to it. Marcus's is (released − λ)²/4λ, for the mean relaxation energy λ, where the two are within twofold. A capture is inverted if it releases more than the final charge's relaxation energy. Light's energies are vertical ones, between the level and that band's edge. They're given where they lie in the gap and both charges keep the carrier on the defect, and don't show that it glows. A width is at half height, for a Gaussian. It takes one vibration along the line for all those in the cell, and so is narrower than they would give wherever soft and stiff ones both take part. A cross-section is for direct capture by many phonons alone, into one final structure, and is the coefficient over √(3kT/m), with the density-of-states mass. It leaves out capture through excited or hydrogen-like states, other vibrations, Auger capture and light, so a real one can be far larger. The carrier is taken to be in its band, though many oxides trap holes by themselves. A host's atom between the sites, with an empty site beside it, has sometimes just swung aside by about 1 Å, with its bonds whole. A small v is a vacancy.", "notes_with_values_in_HSE06_unless_they_name_another_method": ["Some of these results are doubtful; see the notes after them."], "band_gap_eV": {"HSE06": 8.11, "DD-r²SCAN": 10.15, "HISS": 9.45, "r²SCAN": 7.15}, "level_above_valence_band_eV": {"HSE06": 0.76, "DD-r²SCAN": 1.87, "HISS": 1.39, "r²SCAN": -0.02}, "distance_between_the_minima_u½Å": {"HSE06": 1.72, "DD-r²SCAN": 1.76, "HISS": 1.74, "r²SCAN": 1.7}, "longest_move_of_an_atom_Å": {"HSE06": 0.26, "DD-r²SCAN": 0.26, "HISS": 0.25, "r²SCAN": 0.27}, "part_of_each_relaxation_energy_from_ions_beyond_the_cell_eV": 0.39, "states": [{"charge": 3, "net_spin_μB": 1, "structure_in_HSE06": "One H lies between the sites, with 1 O at 0.99 Å. One N lies 0.67 Å from a 4-fold site of O, with 1 O at 1.42 Å and 3 Al at 1.96 to 2.08 Å. Those two atoms are 3.08 Å apart. Of the host's other atoms, these have drawn apart: Al–O from 1.97 to 2.87 Å.", "relaxation_is_a_rough_one_from_an_extended_curve_in": "r²SCAN", "relaxation_energy_eV": {"HSE06": 1.6, "DD-r²SCAN": 1.88, "HISS": 1.89, "r²SCAN": 1.46}, "phonon_energy_meV": {"HSE06": 64, "DD-r²SCAN": 67, "HISS": 67, "r²SCAN": 60}, "Huang_Rhys_factor": {"HSE06": 23.0, "DD-r²SCAN": 26.0, "HISS": 26.0, "r²SCAN": 21.0}}, {"charge": 2, "net_spin_μB": 0, "structure_in_HSE06": "One H lies between the sites, with 1 O at 0.99 Å. One N lies 0.43 Å from a 4-fold site of O, with 1 O at 1.60 Å and 4 Al at 1.92 to 2.30 Å. Those two atoms are 2.89 Å apart. Of the host's other atoms, these have drawn apart: Al–O from 1.97 to 2.86 Å.", "relaxation_energy_eV": {"HSE06": 1.82, "DD-r²SCAN": 1.95, "HISS": 1.95, "r²SCAN": 1.72}, "phonon_energy_meV": {"HSE06": 63, "DD-r²SCAN": 65, "HISS": 65, "r²SCAN": 61}, "Huang_Rhys_factor": {"HSE06": 26.0, "DD-r²SCAN": 28.0, "HISS": 27.0, "r²SCAN": 25.0}}], "electron_capture": {"reaction": "N_O–H_i(+3) + e⁻ → N_O–H_i(+2)", "centre": "attractive", "energy_released_eV": {"HSE06": 7.35, "DD-r²SCAN": 8.28, "HISS": 8.05, "r²SCAN": 7.17}, "barrier_on_the_curves_eV": {"HSE06": "over 2.5", "DD-r²SCAN": "over 2.5", "HISS": "over 2.5", "r²SCAN": "over 2.5"}, "Marcus's_barrier_eV": {"HSE06": "over 2.5", "DD-r²SCAN": "over 2.5", "HISS": "over 2.5", "r²SCAN": "over 2.5"}, "emitted_light_eV": {"HSE06": 5.54, "DD-r²SCAN": 6.33, "HISS": 6.1, "r²SCAN": 5.45}, "its_width_at_0_K_eV": {"HSE06": 0.86, "DD-r²SCAN": 0.89, "HISS": 0.89, "r²SCAN": 0.85}, "doubts_on_the_cross_section": "In HSE06 the capture releases over three times its relaxation energy, where one vibration gives far too little, and other routes usually take over. An attractive centre often captures much faster through its hydrogen-like states.", "direct_multiphonon_cross_section_at_300_K_cm²": {"HSE06": "under 1e-24", "DD-r²SCAN": "under 1e-24", "HISS": "under 1e-24", "r²SCAN": "under 1e-24"}, "in_HSE06": {"coupling_eV_per_u½Å": 0.014, "coupling_taken_at": "N_O–H_i(+2)", "Sommerfeld_factor_at_300_K": 30.0}}, "hole_capture": {"reaction": "N_O–H_i(+2) + h⁺ → N_O–H_i(+3)", "centre": "repulsive", "energy_released_eV": {"HSE06": 0.76, "DD-r²SCAN": 1.87, "HISS": 1.39, "r²SCAN": -0.02}, "barrier_rests_on_an_extended_curve_in": "r²SCAN", "barrier_on_the_curves_eV": {"DD-r²SCAN": 0.0, "HISS": 0.04}, "Marcus's_barrier_eV": {"HSE06": 0.13, "DD-r²SCAN": 0.0, "HISS": 0.04, "r²SCAN": 0.41}, "absorbed_light_that_frees_the_carrier_eV": {"HSE06": 2.58, "DD-r²SCAN": 3.82, "HISS": 3.34, "r²SCAN": 1.7}, "doubts_on_the_cross_section": "A point charge overstates the repulsion of so heavy or weakly screened a carrier.", "direct_multiphonon_cross_section_at_300_K_cm²": {"HSE06": 1.3e-22, "DD-r²SCAN": 7.7e-21, "HISS": 2.6e-21, "r²SCAN": "under 1e-24"}, "its_range_among_the_hybrids_in_decades": 1.8, "in_HSE06": {"coupling_eV_per_u½Å": 0.014, "coupling_taken_at": "N_O–H_i(+3)", "Sommerfeld_factor_at_300_K": 5.9e-06, "coefficient_at_300_K_cm³_per_s": 1.1e-15, "cross_section_cm²": {"150 K": 2e-24, "450 K": 1.3e-21}, "its_activation_energy_near_300_K_eV": 0.15}}, "agreement_between_methods": {"the_level_lies": {"in the gap's lower half": "HSE06, DD-r²SCAN and HISS", "outside the gap": "r²SCAN"}, "the_lower_barrier_on_the_curves_is": {"the hole's": "HSE06, DD-r²SCAN, HISS and r²SCAN"}, "the_electron's_capture_is": {"inverted": "HSE06, DD-r²SCAN, HISS and r²SCAN"}, "the_hole's_capture_is": {"not inverted": "HSE06, DD-r²SCAN, HISS and r²SCAN"}, "range_of_λ_among_the_hybrids_as_percent_of_its_mean": 11}, "atoms_in_HSE06": {"orbital_that_takes_the_carrier": "By Löwdin's projections at x = 0.5 and one k-point, which can make like atoms differ, it has 62% on N1 (mostly p), 6% on O2 (mostly p), 6% on O6 (mostly p) and 6% on O7 (mostly p), and 1% on the half of the atoms that is furthest from the defect.", "bonds_and_near_distances_that_change_most_Å_from_+3_to_+2": ["Al6–N1 2.655 → 2.298", "N1–O2 1.424 → 1.599", "Al4–N1 2.083 → 1.951", "Al3–N1 2.057 → 1.946", "O7–Al7 1.904 → 1.830", "Al3–O9 1.842 → 1.907"], "columns": "atom | place at x = 0, in Å from the defect's middle | move to x = 1, in Å | moments at x = 0 and 1, in μB | Bader charges likewise", "nearest_atoms": ["H1 | -1.32 0.44 -0.65 | 0.00 0.01 0.02 | 0.00 0.00 | 0.62 0.62", "N1 | 1.32 -0.44 0.65 | -0.07 0.19 -0.16 | 0.62 0.00 | -0.79 -1.38", "O1 | -1.32 1.07 0.11 | -0.02 0.01 0.01 | 0.00 0.00 | -1.55 -1.55", "O2 | 2.21 -0.34 1.76 | 0.02 0.01 -0.01 | 0.10 0.00 | -1.07 -1.19", "O3 | -2.21 -0.23 -1.93 | -0.01 0.00 0.00 | 0.00 0.00 | -1.70 -1.70", "Al1 | 1.86 -1.70 -0.74 | -0.04 0.05 0.04 | 0.01 0.00 | 2.58 2.58", "Al2 | -3.12 1.23 -1.24 | 0.01 0.00 0.00 | 0.00 0.00 | 2.58 2.58", "Al3 | -0.64 -0.27 1.25 | 0.09 -0.03 -0.03 | 0.02 0.00 | 2.58 2.57", "Al4 | 1.67 1.43 1.50 | 0.00 -0.04 -0.04 | 0.03 0.00 | 2.58 2.58", "O4 | 0.18 1.26 -1.97 | 0.00 0.00 0.02 | 0.00 0.00 | -1.71 -1.71", "O5 | -1.30 -1.64 0.20 | -0.01 -0.02 -0.01 | 0.01 0.00 | -1.71 -1.72", "Al5 | -0.56 2.62 -0.75 | 0.02 0.00 0.01 | 0.00 0.00 | 2.59 2.59", "O6 | 0.04 -1.52 2.42 | -0.01 -0.02 0.02 | 0.06 0.00 | -1.69 -1.73", "O7 | 3.18 1.19 0.12 | 0.09 0.05 0.01 | 0.04 0.00 | -1.70 -1.72", "O8 | 0.86 -2.98 0.16 | -0.01 -0.01 0.00 | 0.03 0.00 | -1.70 -1.72", "Al6 | 1.88 1.27 -1.31 | 0.00 -0.07 0.12 | 0.02 0.00 | 2.58 2.58", "O9 | -2.09 -0.16 2.37 | 0.02 -0.02 -0.02 | 0.00 0.00 | -1.72 -1.72", "Al7 | 4.18 2.59 -0.70 | 0.00 0.01 0.00 | 0.00 0.00 | 2.59 2.59"]}, "curves_in_HSE06": {"columns": "x | Q in u½Å | the cell's energy in eV above its own minimum, of N_O–H_i(+3) | of N_O–H_i(+2). Brackets mark a point that the curve leaves out, as one charge's electrons are changing their state there or before it, and a dash one that wasn't obtained.", "points": ["-1.29 | -2.22 | 2.596 | 7.479", "-0.96 | -1.64 | 1.403 | 5.458", "-0.63 | -1.09 | 0.607 | 3.810", "-0.32 | -0.55 | 0.150 | 2.477", "0.00 | 0.00 | 0.000 | 1.421", "0.25 | 0.43 | 0.088 | 0.797", "0.50 | 0.86 | 0.339 | 0.353", "0.75 | 1.29 | 0.730 | 0.088", "1.00 | 1.72 | 1.210 | 0.000", "1.32 | 2.26 | (1.646) | 0.139", "1.66 | 2.84 | – | 0.601", "2.00 | 3.43 | – | 1.404", "2.36 | 4.05 | – | 2.609"]}, "host_crystal": {"primitive_cell_Å": ["-4.7596 0.0000 0.0000", "2.3798 -4.1219 0.0000", "-2.3798 1.3740 4.3321"], "supercell_matrix": [[-2, -3, -1], [0, 2, -1], [3, 0, -1]], "nearest_image_Å": 12.7, "means_over_directions_in_r²SCAN": {"optical_permittivity": 3.1, "static_permittivity": 10.1, "mean_longitudinal_optical_phonon_meV": 108}, "masses_of_one_band_and_valley_in_HSE06": {"electron": {"density_of_states": 0.38, "harmonic_mean": 0.38}, "hole": {"density_of_states": 2.1, "harmonic_mean": 0.9}}}, "notes_on_the_results": {"notes_with_values_in_HSE06_unless_they_name_another_method": ["N_O–H_i(+3) is never the lowest charge (a negative U), by at least 0.00 eV: +4 and +2 are equal at 0.65 eV from the valence band's edge.", "The search for starts, in HSE06 or r²SCAN, met a state well under its own lowest N_O–H_i(+3), at this charge or another, in which the host had rearranged further or another defect had formed. That state wasn't taken as a start.", "This N_O–H_i(+2) lies 0.12 eV above the lowest that was found at that charge, and so is metastable. The level between the two charges' lowest states is at 0.65 eV from the valence band's edge.", "The search for starts, in HSE06 or r²SCAN, met a state a little under its own lowest N_O–H_i(+2), at this charge or another, in which the host had rearranged further or another defect had formed. That state wasn't taken as a start.", "In the search for starts this pair at +3 and +2 lay above its separated parts at every Fermi level, so there it isn't bound, and would last only while they can't move.", "In r²SCAN the level lies outside the gap, so one of the two charges would give up its carrier to a band."]}, "run_times": ["HSE06 relaxation and search for lower electronic states in our DFT code, 4 runs (191 atoms): 22 to 43 s each on one H100.", "HSE06 in our DFT code: both charges' relaxations, the points of both curves, and the searches for lower electronic states (191 atoms): 128 s on one H100.", "HSE06 relaxation of the perfect supercell, and band edges in the primitive cell, in our DFT code (190 atoms): 22 s on one H200.", "HSE06 electron–phonon couplings with the band edges in our DFT code (191 atoms): 110 s on one H100.", "DD-r²SCAN in our DFT code: both charges' relaxations, the points of both curves, and the searches for lower electronic states (191 atoms): 189 s on one H100.", "DD-r²SCAN relaxation of the perfect supercell, and band edges in the primitive cell, in our DFT code (190 atoms): 14 s on one H200.", "HISS in our DFT code: both charges' relaxations, the points of both curves, and the searches for lower electronic states (191 atoms): 197 s on one H100.", "HISS relaxation of the perfect supercell, and band edges in the primitive cell, in our DFT code (190 atoms): 28 s on one H200.", "r²SCAN in our DFT code: both charges' relaxations, the points of both curves, and the searches for lower electronic states (191 atoms): 1,045 s on 32 vCPUs (Intel Xeon Platinum 8259CL).", "r²SCAN relaxation of the perfect supercell, and band edges in the primitive cell, in our DFT code (190 atoms): 12 s on 32 vCPUs (AMD EPYC)."]}